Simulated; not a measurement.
{"formula": "AlO(OH)", "space_group": "Pnma", "property": "the elastic constants, and the bulk, shear and Young's moduli", "method": {"name": "small strains, starting from the crystal as relaxed in AM05", "program": "VASP 6.6.1", "run_in": "AM05", "as_run": ["VASP strained the relaxed crystal, in AM05."], "in_general": "The cell is strained slightly along each independent direction, its atoms are relaxed, and the elastic constants are read from the stresses, in the ground state's own method and magnetic order. The moduli are Hill's means for a dense polycrystal at 0 K. They say how a perfect crystal gives at first, and nothing of when it yields or breaks. Our DFT code, VASP or ABINIT gives the forces and stresses, and our own scripts fit the constants to them. Outside our DFT code they also relax the atoms, and they correct VASP's stress for its cutoff."}, "notes": ["VASP strained the relaxed crystal, in AM05."], "values": {"bulk_modulus_in_GPa": 157, "shear_modulus_in_GPa": 120, "Young's_modulus_in_GPa": 286}, "structure": {"cell": {"a": 9.429, "b": 2.849, "c": 4.377}, "sites": [["Al", "4c", 0.1417, 0.25, 0.0522], ["O", "4c", 0.3045, 0.25, 0.8038], ["O", "4c", 0.4435, 0.25, 0.3047], ["H", "4c", 0.4037, 0.25, 0.0852]], "relaxed_in": "AM05", "starting_structure": "a measured one from the Crystallography Open Database"}, "notes_on_the_results": {"notes": ["Elastic constants in GPa (atoms relaxed under strains of about 1%, x along a and y in the plane of a and b): C₁₁ = 338, C₁₂ = 91.0, C₁₃ = 77.9, C₂₂ = 382, C₂₃ = 49.8, C₃₃ = 270, C₄₄ = 94.4, C₅₅ = 127, C₆₆ = 128.", "A polycrystal, by Hill's mean: bulk modulus 157 GPa, shear modulus 120 GPa, Young's modulus 286 GPa, Poisson's ratio 0.20."]}, "run_times": {"this_calculation": ["The learned potential PET-OMat, finite-difference Hessian to precondition DFT's relaxation, 7 runs (16 atoms): 8 to 12 s each on 4 vCPUs (AMD EPYC), summing to 75 s.", "VASP, AM05 relaxation in a fixed cell for the elastic constants, 7 runs (16 atoms, 160 k-points): from 57 s (2 steps) to 98 s (3 steps) on 32 vCPUs, summing to 9.7 min.", "Together these used 5.2 vCPU-hours."]}}